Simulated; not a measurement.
{"formula": "Rb2YScTe4", "space_group": "P2/m", "property": "refractive index and optical absorption", "method": {"name": "r²SCAN with spin–orbit coupling, by independent particles, with the shift that would give HSE06's gap without the coupling, and without excitons, local fields or phonons", "program": "dft", "known_error": "In our tests it missed 15 measured gaps of compounds of Tl, Pb or Bi by 0.4 eV on average, mostly too low, and eight refractive indices were 4% too high."}, "notes": ["Each transition is smeared by 0.1 eV, which limits how well an onset is placed.", "The onsets share the error of HSE06's gap. In our tests on 150 semiconductors to which it gave 1 to 4 eV, HSE06 missed the measured gap by 0.3 eV on average, and was up to about 1 eV too narrow in ionic ones.", "The remaining notes are on the crystal's structure and ground state.", "The gap in r²SCAN+rVV10 is typically 20 to 30% too narrow, by our tests.", "With spin–orbit coupling a gap in r²SCAN+rVV10 is usually too narrow, so it needn't be nearer the real one than the gap without."], "caution": "Some of these results are doubtful; see the notes after them.", "structure": {"cell": {"a": 7.622, "b": 4.396, "c": 8.789, "beta": 106.77}, "sites": [["Rb", "1a", 0, 0, 0], ["Rb", "1e", 0.5, 0.5, 0], ["Y", "1f", 0, 0.5, 0.5], ["Sc", "1g", 0.5, 0, 0.5], ["Te", "2m", 0.2433, 0, 0.6993], ["Te", "2n", 0.2786, 0.5, 0.306]], "relaxed_in": "r²SCAN+rVV10", "starting_structure": "a calculated one from the Alexandria database"}, "values": {"refractive_index_at_long_wavelengths": 2.54, "electronic_permittivity": 6.47, "refractive_index_at_589_nm": 3.05, "refractive_index_at_589_nm_by_polarisation": {"perpendicular to the ab plane": 2.69, "along b": 3.18, "along a": 3.25}, "birefringence_at_long_wavelengths": 0.196, "birefringence_at_589_nm": 0.558, "abbe_number": null, "onset_of_direct_absorption_at_1_per_μm_eV": 2.09, "onset_above_band_gap_eV": 0.61, "onset_of_direct_absorption_at_10_per_μm_eV": 2.46, "direct_absorption_at_589_nm_per_μm": 1.2, "efficiency_of_an_ideal_solar_cell_0.5_μm_thick_by_direct_absorption_percent": 16.2}, "ground_state": {"method": "r²SCAN+rVV10", "program": "dft", "energy_above_hull_meV_per_atom": 8, "magnetic_order": "none"}, "notes_on_the_results": {"notes": ["Every transition is moved up by 0.43 eV, which without the coupling would make the least direct gap 1.77 eV, as in HSE06. The coupling narrows r²SCAN's least direct gap by 0.28 eV, to 1.05 eV, which the shift makes 1.48 eV. It narrows r²SCAN's band gap by 0.28 eV, and the same change turns the 1.76 eV in HSE06 into 1.48 eV.", "Direct absorption that is under 1 per μm, but can still matter in a thick piece, begins at the least direct gap of 1.48 eV. The absorption at 589 nm is rough: near that height above the edge, a sum on this k-mesh without the coupling is up to 100% off the converged absorption. The absorption that is given below without the coupling is the converged one.", "Some polarisation reaches 1 per μm at 2.01 eV, and at 2.38 eV all of them do, a spread of 0.37 eV. The first polarisation lies along b and the last perpendicular to the ab plane, 90° apart.", "Up to 8 eV, the mean ε₂, smoothed by 0.1 eV, has peaks of 6.0 at 3.0 eV, 6.7 at 4.2 eV, 6.7 at 5.3 eV and 6.3 at 6.3 eV.", "Light of 589 nm lies above the direct gap, so the index there is the real part of a complex one, which we haven't tested and which can change fast with the wavelength. The mean index rises by 0.5103 from 656 to 486 nm, for an Abbe number of 4.0, which doesn't count, since the crystal absorbs at or near those wavelengths.", "Sunlight (AM1.5G) offers 29.8 mA/cm² above the band gap of 1.48 eV, of which a film 500 nm thick on a mirror, with no reflection at its front, absorbs 15.2. With only the radiative loss of a perfect absorber with that gap, a film's efficiency would be 16.2%.", "Without the coupling, by the same functional and shift, absorption would reach 1 per μm at 2.30 eV, which is 0.54 eV above its band gap of 1.76 eV; the spread between polarisations would be 0.49 eV; at 589 nm the absorption would be 0.45 per μm and the index 2.94; a film's efficiency would be 15.1%."]}, "run_times": {"this_property": ["r²SCAN single point, 2 runs (8 atoms): 12 s (36 k-points) and 16 s (140 k-points) on 4 vCPUs (Intel Xeon).", "r²SCAN single point with band energies (8 atoms, 36 k-points, bands at 96 k-points): 5 s on 16 vCPUs (AMD EPYC).", "r²SCAN single point with band energies (8 atoms, 36 k-points, bands at 21 k-points): 12 s on 4 vCPUs (Intel Xeon).", "HSE06 single point with band energies (8 atoms, 48 k-points, bands at 4 k-points): 17 s on 16 vCPUs (Intel Xeon).", "r²SCAN+SOC single point with band energies (8 atoms, 36 k-points, with a search for the band edges over many further k-points): 10 s on 16 vCPUs (Intel Xeon).", "r²SCAN+SOC single point with independent-particle optics (8 atoms, 50 k-points, 1,350-point k-mesh for the optics, 222 bands): 7.5 min on 16 vCPUs (Intel Xeon).", "r²SCAN single point with independent-particle optics (8 atoms, 50 k-points, 1,350-point k-mesh for the optics, 111 bands): 55 s on 16 vCPUs (Intel Xeon).", "r²SCAN single point with independent-particle optics (8 atoms, 72 k-points, 36-point k-mesh for the optics, 111 bands, k·p interpolation between the k-points): 82 s on 4 vCPUs (Intel Xeon).", "Together these used 2.5 vCPU-hours."]}}